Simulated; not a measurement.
{"defect": "interstitial H", "place": "0.4 Å into the monolayer MoS₂ from interface 1, monolayer MoS₂ under amorphous SiO₂", "stack": "amorphous SiO₂ on monolayer MoS₂", "series": ["interstitial H in a stack of amorphous SiO₂ on monolayer MoS₂, by its depth at interface 1, monolayer MoS₂ under amorphous SiO₂"], "model": "The clean cell has 183 atoms and is 12.7 × 11.0 Å in the plane. It repeats 6 Å of monolayer MoS₂ and 16 Å of amorphous SiO₂, with no vacuum. The periodic stack alternates unstrained monolayer MoS₂ with amorphous SiO₂, whose outermost O atoms are 14 Å apart, across van der Waals gaps. The oxide's faces have 2.9 hydroxyl groups per nm². The oxide was melted and quenched alone, between flat walls, on the learned potential NEP89, and then annealed on the learned potential PET-MAD, while a restraint kept the film from polarising along the normal. This one was chosen from 8 that r²SCAN+rVV10 relaxed, by their energies, gaps, built-in fields and odd coordinations. r²SCAN+rVV10 aged it by keeping whichever of 84 local disturbances lowered it, and relaxed its atoms and its period. It is one model of many possible local structures.", "method": "Plane-wave PAW DFT in our DFT code, with waves that fade out about a cutoff of 510 eV and end at 561, the one k-point (¼, ¼, ¼) and 0.01 eV of Gaussian smearing. The meta-GGA r²SCAN and the screened hybrid HSE06 each relaxed all the atoms, at a fixed lattice. In this stack r²SCAN has rVV10 and HSE06 has D3(BJ), and the others have no dispersion. In the model that corrects for periodic images, the sheet has its bulk crystal's permittivities over one layer's spacing, and a further 0.6 Å of vacuum, with smoothed edges, parts it from the insulator on each side. That width was fitted to the far atoms' potentials in 58 charged states of such stacks with glasses, and in five with h-BN. The learned potential PET-MAD, which knows no charge, relaxed 68 starts near this site and proposed 28 forms. Rough neutral single points, and then the relaxed states' orbitals, suggested which charges could be stable with the Fermi level between about -1.6 and 3.7 eV on HSE06's scale below. No charge past ±4 was tried, nor past ±2 in a cell that differs from the clean one only by an O atom or an added H. r²SCAN relaxed the likeliest forms, and some that were built by rule, with the charge +1, 0 or −1. In each charge that it held, it also relaxed any new form among the lowest two that another learned potential found from those forms and 32 or more distortions. That search had two rounds, whose starts and forms are counted together, repeats included. The second had more and other distortions, and handed up to twice as many forms to r²SCAN. HSE06 relaxed the lowest of them and further starts, with the charge +1, 0 or −1. Each charge's lowest state was then solved again, in every functional, with a free spin and a search for lower electronic states. A charge counts only if it stays at the defect. Its periodic images are removed by this study's own solution of Komsa and Pasquarello's model, with a Gaussian charge and a fitted dipole between layers of calculated permittivity, lined up at the far atoms. As a check, HSE06 relaxed each state again in a cell of twice the area, without that search. A layer's band edges are calculated apart, in the same functional on a k-mesh, and lined up by the potential at its inner atoms. They are the bulk material's, and lack a thin layer's confinement, though a monolayer's are those of the lone sheet. A crystal's have r²SCAN's shift from spin–orbit coupling, which nothing else has, and a glass's lie in the tails of its bands. No energy has vibrations or temperature.", "known_errors": "Against 10 measured levels of dangling bonds at Si and SiC under SiO₂, HSE06 was 0.58 eV off on average (28% of the gap). That failed our check, as it did no better between like cases than predicting no change. On Si its +1/0 levels were on average 0.31 eV too low (28%), and its 0/−1 levels 0.13 eV too high (12%). On SiC those of a C adatom over a second-layer C, which may not be the measured centre, were 2.01 eV too high (62%). Against 46 measured levels of main-group defects in bulk crystals, placed in the middle of such stacks' channels, HSE06 gave a value for 43, and was 0.13 eV off on average (7% of the gap). That missed our marks, but beat predicting no change between like cases. Against 24 measured levels of transition metals placed likewise, HSE06 was 0.18 eV off on average (13% of the gap). That passed our check. Against 9 measured levels in insulators, which are less surely assigned, HSE06 gave a value for 7, and was 0.54 eV off on average (8% of the insulator's calculated gap), mostly too low. That missed our marks, but beat predicting no change between like cases. Against 36 measured valence offsets at insulators, HSE06 was 0.73 eV off on average (36% of their size), mostly too low. That missed our marks, but beat predicting no change between like cases. HSE06's isotropic hyperfine couplings were a median of 22% from 9 measured ones. That missed our marks, but beat predicting no change between like cases. This stack's HSE06 barrier for holes from MoS₂ into amorphous SiO₂, as a mean over its interfaces, is 1.17 eV (30%) under one laboratory's measurement. A 4×4 k-mesh moved r²SCAN's formation energies of seven defects by up to 0.03 eV (about 1%) in a stack on Si that is 12 Å wide, and a Si vacancy's by 0.18 eV (about 5%) in one of 11 Å. The search for forms had one round unless the method says two, and it can miss a lower one, above all in a glass. After one round, a harder search put some charge over 0.1 eV lower in r²SCAN in 18 of 70 random defects, by 0.55 eV on average (19% of those formation energies) and up to 1.3. After two, a third round did so in 8 of 50 others, by 0.47 eV on average (23% of those formation energies) and up to 1.0. A state with fewer than two unpaired electrons had our DFT code's light search for lower electronic states, and its standard one lowered none of 180 such states. In 139 defects, VASP's r²SCAN levels on the same structures differed by 0.02 eV on average (0.8% of the first layer's HSE06 gap).", "notes": ["In HSE06's charge +1 the whole sheet has slid along the film, as only so small a cell allows. That is in its energy.", "In charge +1 it lies 0.8 Å into the amorphous SiO₂ from interface 1, monolayer MoS₂ under amorphous SiO₂."], "conventions": "Edges, levels and orbitals count from each functional's own valence edge of monolayer MoS₂, where that layer comes nearest to the defect. A formation energy has the Fermi level there, and exchanges atoms with H₂ molecules. Atoms keep their numbers in the clean stack. The near atoms' places count from the defect's centre, with z across the layers. Each is at its periodic image nearest that, so a bond may cross the cell's edge. An IAO charge is an atom's charge in our DFT code's intrinsic atomic orbitals. A distortion leaves out any shift of the whole sheet against the film.", "band_edges_eV": {"HSE06": {"monolayer MoS₂": {"valence": 0.0, "conduction": 2.12}, "amorphous SiO₂": {"valence": -2.7, "conduction": 4.77}}, "HISS": {"monolayer MoS₂": {"valence": 0.0, "conduction": 2.14}, "amorphous SiO₂": {"valence": -3.33, "conduction": 5.21}}, "TASK": {"monolayer MoS₂": {"valence": 0.0, "conduction": 1.76}, "amorphous SiO₂": {"valence": -2.31, "conduction": 6.18}}, "r²SCAN": {"monolayer MoS₂": {"valence": 0.0, "conduction": 1.73}, "amorphous SiO₂": {"valence": -2.07, "conduction": 4.18}}}, "lowest held charges as the Fermi level rises through the gap of monolayer MoS₂": {"HSE06": ["+1", "0", "−1"], "HISS": ["+1", "0", "−1"], "TASK": ["+1", "0", "−1"], "r²SCAN": ["+1", "0", "−1"]}, "charge_transition_levels": [{"charges": "+1/0", "eV": {"HSE06": 1.75, "HISS": 1.68, "TASK": 1.31, "r²SCAN": 1.49}, "against monolayer MoS₂": {"in the gap": ["HSE06", "HISS", "TASK", "r²SCAN"]}, "in_HSE06": {"both_charges_can_be_the_lowest": true, "mass_weighted_distortion_angstrom_root_u": 3.5, "note": "The two charges differ in their bonds, so the distortion and any relaxation energy include that rebonding, which may have a barrier.", "from the edges of monolayer MoS₂, eV": {"over_valence": 1.75, "under_conduction": 0.37}, "from the edges of amorphous SiO₂, eV": {"over_valence": 4.45, "under_conduction": 3.02}, "at the fixed atoms of charge 0": {"vertical_level_eV": 0.65, "relaxation_energy_eV": 1.1}, "eV in a cell of twice the area": 1.67}}, {"charges": "0/−1", "eV": {"HSE06": 1.88, "HISS": 1.96, "TASK": 1.68, "r²SCAN": 1.61}, "against monolayer MoS₂": {"in the gap": ["HSE06", "HISS", "TASK", "r²SCAN"]}, "in_HSE06": {"both_charges_can_be_the_lowest": true, "mass_weighted_distortion_angstrom_root_u": 5.5, "from the edges of monolayer MoS₂, eV": {"over_valence": 1.88, "under_conduction": 0.24}, "from the edges of amorphous SiO₂, eV": {"over_valence": 4.58, "under_conduction": 2.89}, "at the fixed atoms of charge 0": {"vertical_level_eV": 2.18, "relaxation_energy_eV": 0.3}, "at the fixed atoms of charge −1": {"vertical_level_eV": 1.67, "relaxation_energy_eV": 0.21}, "eV in a cell of twice the area": 1.95}}], "U = E(q+1) + E(q−1) − 2E(q), in eV, by q": {"0": {"HSE06": 0.13, "HISS": 0.27, "TASK": 0.36, "r²SCAN": 0.12}}, "charge_states": [{"charge": "+1", "formation_energy_eV": {"HSE06": -0.32, "HISS": -0.26, "r²SCAN": 0.02}, "in_HSE06": {"net_spin_moment_mu_B": 0, "atoms": [{"atom": "H184", "bonds_angstrom": {"O149": 0.988}, "iao_charge": 0.41}], "new_bonds_angstrom": {"O149–H184": 0.99}, "largest_move_of_a_host_atom_angstrom": {"within 5 Å": 0.56, "beyond": 0.55}, "included_correction_for_periodic_images_eV": 0.17, "near_atoms_angstrom": {"S10": [-0.36, 1.01, -1.02], "H184": [-1.2, 0.94, 1.15], "S7": [1.25, -1.73, -1.03], "O149": [-1.61, 0.92, 2.05], "S2": [-1.94, -1.73, -1.04], "Mo20": [1.25, 0.1, -2.55], "O106": [0.89, 0.42, 3.03], "S21": [2.84, 1.01, -1.02], "Mo9": [-1.93, 0.09, -2.58], "Si71": [-0.63, 0.58, 3.47], "Mo6": [-0.34, -2.64, -2.56], "S4": [-3.52, 1.03, -1.08], "Mo23": [-0.34, 2.85, -2.55], "Si75": [-3.38, 0.79, 2.27], "O163": [-3.89, -0.44, 1.41], "O94": [2.32, -3.08, 1.61], "S11": [-0.34, 1.02, -4.09]}}, "change of HSE06's formation energy in a cell of twice the area, eV": 0.09, "higher_forms_without_the_electronic_search": {"r²SCAN": [{"eV_higher": 0.29, "net_spin_moment_mu_B": 0, "new_bonds_angstrom": {"S10–H184": 1.37}}, {"eV_higher": 0.39, "net_spin_moment_mu_B": 0, "new_bonds_angstrom": {"S10–H184": 1.37}}, {"eV_higher": 0.79, "net_spin_moment_mu_B": 0, "new_bonds_angstrom": {"Mo9–H184": 1.98, "S10–H184": 1.43}}]}}, {"charge": "0", "formation_energy_eV": {"HSE06": 1.43, "HISS": 1.42, "r²SCAN": 1.51}, "in_HSE06": {"net_spin_moment_mu_B": 1, "atoms": [{"atom": "H184", "bonds_angstrom": {"S10": 1.375}, "iao_charge": 0.1}, {"atom": "Mo23", "bonds_angstrom": {"S11": 2.364, "S25": 2.368, "S14": 2.371, "S24": 2.398, "S13": 2.402, "S10": 2.7}, "iao_charge": 0.41, "iao_charge_in_the_clean_stack": 0.41}], "new_bonds_angstrom": {"S10–H184": 1.37}, "largest_move_of_a_host_atom_angstrom": {"within 5 Å": 0.21, "beyond": 0.1}, "hirshfeld_spins": {"Mo23": 0.68, "S10": 0.12}, "hyperfine_couplings_MHz": [{"atom": "H184", "isotope": "H-1", "isotropic": 209.2, "principal_values": [208.1, 208.7, 210.9]}, {"atom": "S10", "isotope": "S-33", "isotropic": 146.4, "principal_values": [134.3, 147.7, 157.3]}, {"atom": "Mo23", "isotope": "Mo-95", "isotropic": 41.5, "principal_values": [6.5, 35.5, 82.5]}, {"atom": "Mo35", "isotope": "Mo-95", "isotropic": -5.2, "principal_values": [-8.9, -4.7, -1.9]}], "localised_orbitals": [{"eV": 0.64, "spin": "up", "filling": 1.0, "share_on_the_near_atoms": 0.69, "largest_shares": {"Mo23": 0.37, "S10": 0.11, "H184": 0.08}}], "included_correction_for_periodic_images_eV": 0.0, "near_atoms_angstrom": {"H184": [0.0, 0.0, 0.0], "S10": [0.0, 0.97, -0.98], "S7": [1.6, -1.66, -1.14], "S2": [-1.6, -1.67, -1.13], "O149": [-1.69, 1.0, 2.15], "Mo9": [-1.59, 0.17, -2.64], "Mo20": [1.59, 0.17, -2.64], "O106": [0.76, 0.4, 3.11], "S21": [3.19, 1.11, -1.13], "S4": [-3.18, 1.12, -1.15], "Si71": [-0.8, 0.59, 3.45], "Mo6": [0.0, -2.55, -2.68], "Mo23": [0.0, 3.0, -2.75], "O163": [-3.85, -0.37, 1.35], "Si75": [-3.33, 0.83, 2.28], "O94": [2.26, -3.13, 1.56], "S11": [0.0, 1.1, -4.17], "S24": [1.58, 3.85, -1.16], "S13": [-1.58, 3.86, -1.16], "S25": [1.62, 3.86, -4.25], "S14": [-1.61, 3.87, -4.26]}}, "change of HSE06's formation energy in a cell of twice the area, eV": 0.0, "higher_forms_without_the_electronic_search": {"r²SCAN": [{"eV_higher": 0.03, "net_spin_moment_mu_B": 1, "new_bonds_angstrom": {"S10–H184": 1.39}}, {"eV_higher": 0.29, "net_spin_moment_mu_B": 1, "new_bonds_angstrom": {"S10–H184": 1.36}}, {"eV_higher": 0.35, "net_spin_moment_mu_B": 1, "new_bonds_angstrom": {"S10–H184": 1.36}}]}}, {"charge": "−1", "formation_energy_eV": {"HSE06": 3.31, "HISS": 3.38, "r²SCAN": 3.12}, "in_HSE06": {"net_spin_moment_mu_B": 0, "atoms": [{"atom": "H184", "bonds_angstrom": {"S10": 1.389}, "iao_charge": 0.03}], "new_bonds_angstrom": {"S10–H184": 1.39}, "largest_move_of_a_host_atom_angstrom": {"within 5 Å": 1.07, "beyond": 1.49}, "localised_orbitals": [{"eV": 1.75, "spin": "both", "filling": 1.0, "share_on_the_near_atoms": 0.66, "largest_shares": {"Mo20": 0.38, "S10": 0.07, "H184": 0.06}}], "included_correction_for_periodic_images_eV": -0.04, "near_atoms_angstrom": {"S10": [-0.06, 1.25, -0.96], "H184": [-1.02, 1.8, -0.12], "S2": [-1.46, -1.62, -1.22], "S7": [1.71, -1.53, -1.32], "O149": [-1.78, 0.94, 2.17], "Mo9": [-1.47, 0.26, -2.7], "O106": [0.7, 0.4, 3.16], "Mo20": [1.75, 0.21, -2.95], "S4": [-3.1, 1.16, -1.23], "Si71": [-0.86, 0.58, 3.46], "S21": [3.24, 1.11, -1.3], "Mo6": [0.12, -2.51, -2.78], "Mo23": [0.08, 2.96, -2.7], "O94": [2.3, -3.04, 1.44], "Si75": [-3.41, 0.79, 2.3], "O163": [-4.03, -0.35, 1.37], "S11": [0.08, 1.17, -4.29]}}, "change of HSE06's formation energy in a cell of twice the area, eV": 0.07, "higher_forms_without_the_electronic_search": {"r²SCAN": [{"eV_higher": 0.07, "net_spin_moment_mu_B": 0, "new_bonds_angstrom": {"S10–H184": 1.41}}, {"eV_higher": 0.55, "net_spin_moment_mu_B": 0, "new_bonds_angstrom": {"S10–H184": 1.34}, "broken_bonds_angstrom": {"Mo9–S10": 3.23}}, {"eV_higher": 0.65, "net_spin_moment_mu_B": 0, "new_bonds_angstrom": {"S10–H184": 1.34}, "broken_bonds_angstrom": {"S10–Mo23": 3.23}}]}}], "agreement_of_the_functionals": {"formation_energies_of_one_sign": "2 of 3"}, "run_times": ["r²SCAN relaxation in our DFT code, 17 runs (183 to 184 atoms): 63 to 352 s each on 16 vCPUs (AMD EPYC, Intel Xeon, Intel Xeon 6975P-C).", "search of the defect's forms with the learned potential PET-MAD, 2 runs (184 atoms): 243 to 282 s each on 16 vCPUs (Intel Xeon).", "r²SCAN single point with a search for lower states in our DFT code (183 atoms): 199 s on 16 vCPUs (AMD EPYC).", "r²SCAN rough single points on the proposed forms in our DFT code, 8 runs (184 atoms): 48 to 93 s each on 16 vCPUs (AMD EPYC 9755, Intel Xeon, Intel Xeon 6975P-C).", "relaxations with a learned potential, and not DFT, 6 runs (184 atoms): 3 to 13 s each on one shared H100.", "r²SCAN relaxation in our DFT code, 11 runs (183 to 184 atoms): 13 to 19 s each on one H100.", "r²SCAN single point with a search for lower states in our DFT code, 4 runs (184 atoms): 13 to 18 s each on one H100.", "HSE06 relaxation in our DFT code (183 atoms): 453 s on 16 vCPUs (AMD EPYC).", "HSE06 single point with a search for lower states in our DFT code (183 atoms): 909 s on 16 vCPUs (AMD EPYC).", "HSE06 relaxation in our DFT code, 6 runs (184 to 367 atoms): 18 to 55 s each on one H100.", "HSE06 single point with a search for lower states in our DFT code, 6 runs (184 atoms): 33 to 52 s each on one H100.", "HISS single point with a search for lower states in our DFT code, 3 runs (184 atoms): 57 to 101 s each on one H100.", "HISS single point with a search for lower states in our DFT code (183 atoms): 1,029 s on 16 vCPUs (AMD EPYC).", "TASK single point with a search for lower states in our DFT code, 3 runs (184 atoms): 13 to 18 s each on one H100.", "TASK single point with a search for lower states in our DFT code (183 atoms): 193 s on 16 vCPUs (AMD EPYC).", "HSE06 relaxation in our DFT code (366 atoms): 61 s on one H200."]}